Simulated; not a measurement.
{"formula": "Pd2AuGa4", "space_group": "C2/m", "property": "Mössbauer parameters", "of": {"nucleus": "197Au"}, "method": {"name": "r²SCAN", "program": "dft", "known_error": "Those of linear gold(I) were 11 to 38% too small, and those of square-planar gold(III) up to 1.9 mm/s off, most of all where the measured one is near zero."}, "notes": ["Spin–orbit coupling is left out, which can move the gradients at and beside Au. In our tests it moved some heavy elements' by next to nothing, and Bi's in Bi₂Se₃ by over half.", "The line was fitted to shifts from −1.47 to +2.45 mm/s, so one outside that range may be further off."], "structure": {"cell": {"a": 7.268, "b": 3.583, "c": 9.557, "beta": 103.63}, "sites": [["Pd", "4i", 0.0935, 0, 0.2964], ["Au", "2a", 0, 0, 0], ["Ga", "4i", 0.1781, 0, 0.5792], ["Ga", "4i", 0.3572, 0, 0.156]], "relaxed_in": "r²SCAN", "starting_structure": "a calculated one from the Alexandria database"}, "values": {"sites": {"Au": {"isomer_shift_mm_per_s": null, "quadrupole_splitting_mm_per_s": -3.49, "Vzz_1e21_V_per_m2": -31.4, "asymmetry": 0.54, "Vzz_axis": "towards a neighbouring Pd"}}}, "ground_state": {"method": "r²SCAN", "program": "dft", "energy_above_hull_meV_per_atom": 71, "magnetic_order": "none"}, "notes_on_the_results": {"notes": ["The parameters are for atoms at rest. Velocities are for the γ ray of 77.3 keV. The splitting has the sign of eQVzz, for the ground level's tabulated quadrupole moment Q of +547 mb (Stone, IAEA, INDC(NDS)-0833, 2021).", "At Au the isomer shift comes out as +3.32 mm/s.", "By Löwdin's projections in the DFT code, Au's d orbitals hold 9.56 electrons, and dxy + dx²−y² − (dxz + dyz)/2 − dz² is +0.03, with z along the axis of Vzz. These counts move charge from anions to cations, so they compare only between sites with like neighbours, and to about 0.03 electron. A positive imbalance makes Vzz more positive, but uneven p orbitals, which aren't counted, often outweigh it.", "The isomer shift is against a source in Pt, from the density at the nucleus by a straight line that is fitted to the measured shifts of 12 sites. It misses those by nearly a fifth of their range, so the shift isn't given as a value."]}, "run_times": {"this_property": ["r²SCAN single point with electric field gradients (7 atoms, 3,380 k-points): 52 s on 16 vCPUs (Intel Xeon).", "r²SCAN single point with electric field gradients on a coarser k-mesh as a check (7 atoms, 1,600 k-points): 57 s on 4 vCPUs (Intel Xeon).", "r²SCAN single point (7 atoms, 784 k-points): 17 s on 16 vCPUs (Intel Xeon).", "Together these used 22 vCPU-minutes."]}}